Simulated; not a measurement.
{"formula": "PdS2", "space_group": "Pbca", "property": "point defect", "of": {"defect": "S vacancy"}, "method": {"name": "HSE06 supercell at one k-point, with the atoms held where r²SCAN+rVV10 left them after a search in PBEsol, and corrected for its size", "program": "VASP 6.6.1, with our DFT code for the band gap and the permittivities, and pydefect 0.10.1 for the correction", "known_error": "Seven anion vacancies' levels were 0.5 eV from measured ones on average; those tests had no host whose gap r²SCAN closes."}, "caution": "Some of these results are doubtful; see the notes after them.", "structure": {"cell": {"a": 5.479, "b": 5.562, "c": 7.511}, "sites": [["Pd", "4a", 0, 0, 0], ["S", "8c", 0.1049, 0.1104, 0.4175]], "relaxed_in": "r²SCAN+rVV10", "starting_structure": "a measured one from the Crystallography Open Database"}, "values": {"host_band_gap_eV": 0.86, "stable_charges": [0, -1], "further_charges_may_be_stable": true, "transition_levels": [{"charges": "0/-1", "above_valence_band_eV": null, "below_conduction_band_eV": null}]}, "ground_state": {"method": "r²SCAN+rVV10", "program": "our DFT code", "energy_above_hull_meV_per_atom": 0, "magnetic_order": "none"}, "notes_on_the_results": {"notes": ["Charges from +2 to −4 were calculated, in a supercell of 48 atoms whose images lie 10.8 Å apart. There, at one mean-value k-point, away from Γ, VASP relaxed 19 defect structures with PBEsol, and then, with r²SCAN+rVV10, the best at each charge that the defect held. A relaxation stops, often at its first step in the second functional, once it is predicted to gain under 4 meV more in the first or 8 meV in the second, and that gain is counted. One that runs out of steps may have up to 50 meV left. The size correction (after Kumagai and Oba) uses a static permittivity of 6.8 to 16.5 by axis. That permittivity may not be converged.", "VASP then ran HSE06 on three of the defect's structures and on the perfect cell, with the atoms held. Those are the states that were stable in r²SCAN or might become so, and the hybrid hasn't tested any other charge. The valence-band top is the perfect cell's highest level, moved by r²SCAN's step from its k-point to the true top, and the gap of 0.9 eV is HSE06's by our DFT code.", "As the Fermi level rises through the gap, the defect's charge goes from 0 to −1. (0/−1) isn't settled: at a charge of 0, a further hole may well be held like the one before it, but this method can't show by how much. It isn't known whether the defect can turn positive.", "Counting from the valence-band top, the study from r²SCAN+rVV10's energies, in the same gap, has (0/−1) not settled; (−1/−2) not settled. Not all of that study's levels are settled.", "At a charge of −1, with one unpaired electron and 52% of the atoms' spin on one Pd, its nearest S (at first 2.09 Å away) moves about 0.55 Å inwards, and its 2 nearest Pd (at first 2.33 Å away) move by up to 0.2 Å outwards.", "The remaining notes are on the crystal's structure and ground state.", "Learned potentials relaxed some other structures of this formula and put them higher, and DFT didn't calculate them, so one may still be lower.", "In r²SCAN+rVV10, a gap as narrow as this crystal's is often half the real one, or less."]}, "run_times": {"this_property": ["Our DFT code, r²SCAN single point, 2 runs (12 atoms): 6 s (36 k-points) and 14 s (200 k-points) on 4 vCPUs (Intel Xeon).", "Our DFT code, r²SCAN single point with band energies, 3 runs (12 atoms, 96 k-points): from 10 s (bands at 4 k-points) to 24 s (bands at 117 k-points) on 4 vCPUs (Intel Xeon 6975P-C), summing to 47 s.", "Our DFT code, r²SCAN single point with band energies (12 atoms, 96 k-points, bands at 16 k-points): 3 s on one H100 GPU.", "Our DFT code, HSE06 single point with band energies (12 atoms, 64 k-points, bands at 4 k-points): 50 s on 16 vCPUs (AMD EPYC).", "Our DFT code, HSE06 single point (12 atoms, 64 k-points): 26 s on 16 vCPUs (AMD EPYC).", "Our DFT code, r²SCAN DFPT Γ-point phonons, permittivity and Born charges with their ground state (12 atoms, 96 k-points, further k-points of its own for the field's response): 5 s on one H100 GPU.", "pydefect, finite-size charge corrections, 22 runs: 2 to 3 s each on 4 vCPUs (Intel Xeon), summing to 45 s.", "Its runs, timed or not, include those on the perfect crystal, and the semilocal search for the defect's structures."]}}